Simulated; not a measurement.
{"formula": "MnFeSi", "space_group": "Pnma", "property": "Bader charges", "method": {"name": "r²SCAN, with Bader's analysis of the density", "program": "our DFT code", "known_error": "In our tests on over 100 crystals, our DFT code's and VASP's mean charges of an element differed by 0.01 e in the median, and by about 0.3 e at most, in perchlorates, where our DFT code's match a calculation with all the electrons."}, "notes": ["A Bader charge is not an oxidation state: in a salt it's usually smaller, and in an alloy it also counts how the atoms share the space.", "Our own script averages the atoms' charges, and gives any maximum of the density on a bond between two like atoms of a non-metal or metalloid to those atoms.", "Electrons between the atoms, as in an electride, count as an atom's unless the density has a maximum there.", "The remaining notes are on the crystal's structure and ground state.", "r²SCAN can give a metal moments that are too large, or that the real one lacks, and can choose the wrong order.", "r²SCAN's large moments on Mn made several metals' volumes over 5% too large in our tests."], "caution": "The crystal's structure or ground state is in some doubt; see the notes after the results.", "structure": {"cell": {"a": 6.325, "b": 3.16, "c": 7.346}, "sites": [["Mn", "4c", 0.0483, 0.25, 0.164], ["Fe", "4c", 0.1291, 0.25, 0.5678], ["Si", "4c", 0.2522, 0.25, 0.8652]], "relaxed_in": "r²SCAN", "starting_structure": "a calculated one from the Open Quantum Materials Database"}, "values": {"mean_charges_e": {"Mn": 0.56, "Fe": -0.11, "Si": -0.44}, "mean_basin_volumes_Å3": {"Mn": 11.1, "Fe": 11.7, "Si": 13.9}}, "ground_state": {"method": "r²SCAN", "program": "our DFT code", "energy_above_hull_meV_per_atom": 0, "magnetic_order": "ferromagnetic"}, "notes_on_the_results": {"notes": ["The remaining notes are on the crystal's structure and ground state.", "The crystal's relaxation moved far from the starting structure."]}, "run_times": {"this_property": ["Our DFT code, r²SCAN single point with Bader charges (12 atoms, 600 k-points, spin-polarised): 45 s on 16 vCPUs (AMD EPYC)."]}}